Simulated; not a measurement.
{"material": "amorphous SiO₂/largely crystalline HfO₂ with an oxide layer of 50% La and 50% Na, at 10.9×10¹⁴ cations/cm²", "family": "thinner and thicker dipole layers between amorphous silica and largely crystalline hafnia", "design": {"dopant": "Na", "codopant": "La", "share": 50, "cations": 12}, "added_cations_1e14_per_cm2": {"La": 5.44, "Na": 5.44}, "method": "Learned potentials made this structure. NEP89 quenched the two films, and PET-MAD relaxed them, and then, with every mass set to 25 u, melted the middle of the stack at 5000 K, held it at 3200 K for 4.5 ps, cooled it to 1400 K in 9 ps and then to 100 K, and relaxed it. r²SCAN at 500 eV (PAW, Γ point, dipole correction) then relaxed it for up to 12 steps, towards 0.12 eV/Å. Atoms tagged 0 stayed where the potentials put them, and those tagged 2 moved as one body. The undoped stacks' and crystalline oxides' values were calculated beforehand in the DFT code, with the same PAW files. A threshold shift is the vacuum step of a blank, which is the same stack with a layer of HfO₂, less this stack's. The blank's layer has as many cations as this one. What HSE06 adds to the blank is taken from a blank with eight. No cell was tested for whether bonds still join the silica to the hafnia.", "check_against_measurements": "At this dose the method failed its check. With La, Al and Y, mean shifts from the blank were 0.37 V off, where predicting no shift gives 0.29, though the three came out in the measured order. From the stack with no layer, which wasn't the check's zero, they were 0.20 V off. The measured values were interpolated or scaled from other doses, and the other elements and quantities are unchecked at this one. Measured with La alone, in other stacks: −55 mV for each 10¹⁴/cm² (Suarez-Segovia et al., IEEE Electron Device Letters), and −0.35 V from a cap of unknown dose (Sato et al., VLSI Symposium 2008). No measured shift was compared for Na.", "limits": "There is no silicon channel, gate metal or fixed charge, and the layer was put at the interface by hand. The potentials have no explicit long-range electrostatics. PET-MAD's energies favour large dipoles more than r²SCAN's do, so it probably exaggerates differences between layers. The slab's free faces can set its gap. The melt's height is fixed by an assumed volume for each oxide, which the added thickness mostly repeats.", "note": "This is one small glass. Its step scatters from glass to glass by 0.6 to 1.2 V, depending on the layer, so only the mean of many is a prediction. A state's shares are as the DFT code divides it among the atoms, and another division would give other shares.", "zero_of_the_shifts": "The blank only adds HfO₂ to HfO₂, which should shift nothing, yet its vacuum step lies 0.41 ± 0.05 V from that of the stack with no layer, for an unknown cause. So the zero of these shifts is unsure by about that much, and those from the blank were mostly more negative than the measured ones.", "threshold_shift_of_all_cells_V": {"mean": -1.613, "standard_error": 0.081, "cells": 126, "mean_from_the_stack_with_no_layer": -1.198}, "r2SCAN": {"vacuum_step_hafnia_less_silica_eV": 0.138, "slab_gap_eV": 3.782, "highest_filled_state_shares": {"O": 0.89, "Si": 0.0, "Hf": 0.01, "La": 0.09, "Na": 0.01}, "lowest_empty_state_shares": {"O": 0.68, "Si": 0.21, "Hf": 0.0, "La": 0.02, "Na": 0.09}, "threshold_shift_V": -2.929, "largest_force_left_eV_per_angstrom": 0.117, "dopants": {"La": {"effective_coordination_number": 5.15, "oxygen_bond_angstrom": 2.417, "share_of_its_oxygens_on_Si": 0.3, "share_of_its_oxygens_on_Hf": 0.57}, "Na": {"effective_coordination_number": 3.83, "oxygen_bond_angstrom": 2.384, "share_of_its_oxygens_on_Si": 0.75, "share_of_its_oxygens_on_Hf": 0.21}}, "Si_O_Si_bridges": 43, "oxygens_on_one_Si": 10, "O_O_bonds": 0}, "structure_from_the_learned_potentials": {"cell_angstrom": [10.5, 10.5, 30.0], "elements": "O O O O O O Si O O O O Si O Si O O O O O O Si Si O O O Si O O Si Si O O Si O O O Si Si O O O Si O Si O Si O O O O O Si Si Si O O Si Si O Si O Si O Si O O O Si O O O Si O Hf Hf O O Hf O Hf Hf O O Hf O O Hf O O O O O Hf Hf Hf O O O O O O Hf O Hf O O O Hf O Hf O Hf Hf Hf O O Hf O O O O O O Hf O O O O O O O O Hf O O O Hf Hf O O Hf Hf O O La Na O O O O Na Na O Na O La La O Na La La Na O O O La O O", "tags": "011100101001001010101011100101000010110010110100011001110010010011011101122211221122222221111111222122221222111221111121211112221121122121222111111111111111111111111111", "positions_angstrom": [[5.513, 0.102, 5.544], [9.805, 0.767, 9.958], [10.348, 6.605, 11.947], [5.97, 7.088, 10.466], [1.048, 9.253, 6.308], [4.401, 6.578, 8.432], [4.31, 3.273, 9.669], [0.268, 1.223, 5.503], [5.75, 7.418, 13.248], [9.171, 1.807, 7.489], [7.974, 6.078, 5.375], [5.773, 4.006, 12.132], [6.774, 4.021, 6.353], [9.333, 6.546, 8.117], [10.028, 0.049, 12.476], [2.059, 8.61, 8.622], [9.882, 8.755, 10.435], [5.366, 3.629, 8.435], [9.054, 6.44, 9.706], [2.837, 3.448, 8.995], [5.001, 7.786, 9.387], [8.251, 4.642, 6.154], [4.729, 4.321, 10.855], [8.013, 7.632, 11.938], [9.058, 5.806, 16.265], [6.03, 10.327, 8.558], [4.247, 4.987, 6.39], [6.419, 0.305, 10.061], [10.263, 1.562, 8.642], [2.405, 8.758, 10.193], [8.074, 7.434, 7.562], [4.642, 2.486, 6.136], [9.298, 1.867, 5.869], [9.106, 3.44, 5.432], [0.324, 1.221, 15.998], [2.879, 0.58, 6.043], [5.648, 1.175, 11.259], [1.31, 6.129, 11.464], [4.71, 0.629, 8.018], [7.489, 8.835, 5.448], [5.128, 4.049, 13.568], [4.408, 0.924, 6.428], [2.154, 7.436, 11.098], [1.436, 3.657, 12.927], [7.22, 0.104, 7.505], [1.906, 8.058, 15.361], [5.75, 8.758, 8.321], [9.016, 5.047, 7.543], [2.831, 7.26, 6.487], [1.68, 2.989, 11.416], [1.6, 10.018, 10.807], [1.318, 0.357, 6.424], [1.547, 7.996, 7.214], [1.498, 3.637, 9.933], [1.945, 5.252, 12.657], [1.216, 5.225, 10.117], [7.268, 7.373, 6.129], [4.265, 6.544, 6.811], [9.016, 8.73, 17.17], [5.257, 3.793, 6.822], [1.049, 0.831, 7.961], [6.553, 6.882, 12.014], [5.643, 7.14, 6.168], [7.098, 10.354, 5.893], [6.536, 2.582, 11.67], [4.023, 8.806, 10.192], [0.276, 7.023, 7.497], [10.459, 10.184, 11.011], [6.86, 5.244, 11.941], [0.231, 3.027, 9.164], [8.124, 0.929, 5.231], [9.304, 7.386, 11.019], [3.849, 2.275, 19.275], [0.453, 1.887, 24.338], [0.454, 7.142, 24.336], [5.706, 3.04, 24.76], [5.447, 7.836, 17.332], [5.642, 3.446, 19.324], [9.207, 8.291, 24.761], [9.204, 9.727, 23.232], [0.378, 0.647, 20.614], [9.147, 9.933, 21.084], [2.198, 8.289, 24.762], [7.453, 7.143, 24.341], [7.453, 0.637, 22.752], [3.952, 0.637, 22.75], [2.203, 4.476, 23.24], [5.704, 8.291, 24.769], [9.204, 5.849, 24.71], [5.733, 4.724, 21.065], [9.24, 1.968, 20.647], [2.203, 4.607, 21.088], [5.81, 8.742, 19.05], [10.256, 7.269, 16.669], [7.423, 0.872, 20.606], [0.055, 10.176, 18.892], [7.457, 3.364, 22.945], [3.953, 5.889, 22.754], [0.456, 5.88, 22.757], [7.46, 10.03, 19.01], [0.455, 3.354, 22.947], [3.953, 7.14, 24.341], [5.7, 0.599, 24.706], [2.202, 9.724, 23.231], [9.296, 2.968, 17.413], [0.453, 8.604, 22.938], [2.206, 5.847, 24.711], [5.705, 4.48, 23.235], [3.918, 0.832, 15.768], [4.106, 0.642, 20.585], [7.538, 7.392, 19.009], [5.703, 9.728, 23.237], [9.207, 4.478, 23.239], [7.478, 6.135, 20.655], [2.242, 7.111, 20.38], [9.138, 4.755, 21.066], [2.27, 3.672, 19.088], [5.763, 9.932, 21.071], [2.201, 3.036, 24.768], [7.318, 2.238, 19.02], [3.954, 3.362, 22.95], [4.413, 1.839, 10.394], [0.406, 4.628, 19.079], [3.871, 6.055, 20.721], [5.711, 1.964, 20.876], [9.202, 0.597, 24.705], [3.954, 8.611, 22.952], [0.453, 0.63, 22.753], [5.472, 7.256, 20.419], [2.049, 8.987, 16.698], [7.452, 5.89, 22.757], [10.401, 3.553, 13.369], [9.197, 8.668, 19.306], [9.204, 3.039, 24.765], [5.702, 5.849, 24.709], [0.11, 7.246, 18.698], [7.454, 1.893, 24.334], [0.456, 6.11, 20.518], [7.452, 8.611, 22.95], [2.202, 0.594, 24.703], [3.952, 1.889, 24.336], [9.068, 3.474, 19.297], [2.232, 10.352, 21.083], [2.286, 3.284, 17.111], [4.223, 3.01, 15.579], [1.138, 0.201, 14.08], [5.318, 0.359, 12.56], [2.305, 3.13, 14.155], [5.671, 3.908, 17.273], [4.171, 9.951, 18.962], [2.74, 7.497, 18.135], [6.997, 5.045, 9.519], [1.68, 6.544, 16.052], [3.797, 6.309, 13.582], [9.261, 7.262, 20.864], [8.647, 0.603, 16.86], [2.115, 0.598, 17.426], [7.294, 10.42, 15.224], [8.869, 9.121, 13.905], [0.3, 3.627, 15.845], [5.194, 9.692, 14.635], [8.954, 2.114, 12.345], [0.329, 8.342, 14.916], [3.076, 8.314, 14.319], [1.239, 2.014, 19.476], [6.852, 5.984, 17.083], [7.452, 4.807, 19.101], [3.942, 4.954, 19.06]]}, "structure_after_r2SCAN": {"cell_angstrom": [10.5, 10.5, 30.0], "elements": "O O O O O O Si O O O O Si O Si O O O O O O Si Si O O O Si O O Si Si O O Si O O O Si Si O O O Si O Si O Si O O O O O Si Si Si O O Si Si O Si O Si O Si O O O Si O O O Si O Hf Hf O O Hf O Hf Hf O O Hf O O Hf O O O O O Hf Hf Hf O O O O O O Hf O Hf O O O Hf O Hf O Hf Hf Hf O O Hf O O O O O O Hf O O O O O O O O Hf O O O Hf Hf O O Hf Hf O O La Na O O O O Na Na O Na O La La O Na La La Na O O O La O O", "tags": "011100101001001010101011100101000010110010110100011001110010010011011101122211221122222221111111222122221222111221111121211112221121122121222111111111111111111111111111", "positions_angstrom": [[5.513, 0.102, 5.544], [9.826, 0.746, 9.94], [10.374, 6.538, 11.919], [6.022, 7.031, 10.412], [1.048, 9.253, 6.308], [4.401, 6.578, 8.432], [4.303, 3.265, 9.666], [0.268, 1.223, 5.503], [5.752, 7.218, 13.182], [9.171, 1.807, 7.489], [7.974, 6.078, 5.375], [5.819, 3.955, 12.088], [6.774, 4.021, 6.353], [9.333, 6.546, 8.117], [10.05, 0.031, 12.453], [2.059, 8.61, 8.622], [9.896, 8.729, 10.43], [5.366, 3.629, 8.435], [9.06, 6.424, 9.695], [2.837, 3.448, 8.995], [5.028, 7.764, 9.387], [8.251, 4.642, 6.154], [4.739, 4.296, 10.855], [8.031, 7.572, 11.92], [9.026, 5.507, 15.911], [6.03, 10.327, 8.558], [4.247, 4.987, 6.39], [6.424, 0.29, 10.053], [10.263, 1.562, 8.642], [2.425, 8.724, 10.195], [8.074, 7.434, 7.562], [4.642, 2.486, 6.136], [9.298, 1.867, 5.869], [9.106, 3.44, 5.432], [0.267, 0.97, 15.714], [2.879, 0.58, 6.043], [5.615, 1.137, 11.239], [1.33, 6.072, 11.421], [4.71, 0.629, 8.018], [7.489, 8.835, 5.448], [5.199, 4.016, 13.532], [4.408, 0.924, 6.428], [2.162, 7.377, 11.038], [1.41, 3.54, 12.77], [7.22, 0.104, 7.505], [1.84, 7.751, 14.961], [5.75, 8.758, 8.321], [9.016, 5.047, 7.543], [2.831, 7.26, 6.487], [1.621, 2.885, 11.269], [1.619, 9.982, 10.811], [1.318, 0.357, 6.424], [1.547, 7.996, 7.214], [1.464, 3.633, 9.851], [1.989, 5.118, 12.535], [1.192, 5.214, 10.044], [7.268, 7.373, 6.129], [4.265, 6.544, 6.811], [8.952, 8.426, 16.749], [5.257, 3.793, 6.822], [1.049, 0.831, 7.961], [6.6, 6.775, 11.949], [5.643, 7.14, 6.168], [7.098, 10.354, 5.893], [6.536, 2.515, 11.645], [4.045, 8.767, 10.203], [0.276, 7.023, 7.497], [10.479, 10.161, 10.995], [6.942, 5.148, 11.852], [0.198, 3.059, 9.059], [8.124, 0.929, 5.231], [9.338, 7.351, 11.018], [3.789, 1.931, 18.94], [0.403, 1.557, 23.944], [0.404, 6.812, 23.942], [5.656, 2.71, 24.366], [5.417, 7.558, 16.876], [5.597, 3.105, 18.985], [9.157, 7.961, 24.367], [9.154, 9.397, 22.838], [0.312, 0.31, 20.239], [9.088, 9.58, 20.691], [2.148, 7.959, 24.368], [7.403, 6.813, 23.947], [7.403, 0.308, 22.358], [3.903, 0.307, 22.356], [2.154, 4.146, 22.846], [5.654, 7.961, 24.375], [9.154, 5.519, 24.316], [5.684, 4.4, 20.69], [9.185, 1.626, 20.285], [2.149, 4.295, 20.702], [5.765, 8.415, 18.636], [10.21, 6.997, 16.269], [7.372, 0.523, 20.23], [-0.033, 9.872, 18.499], [7.407, 3.034, 22.551], [3.903, 5.559, 22.36], [0.406, 5.55, 22.363], [7.406, 9.697, 18.616], [0.405, 3.024, 22.553], [3.903, 6.81, 23.947], [5.65, 0.27, 24.312], [2.152, 9.395, 22.837], [9.163, 2.732, 17.048], [0.403, 8.274, 22.544], [2.156, 5.517, 24.317], [5.655, 4.15, 22.841], [3.764, 0.465, 15.466], [4.059, 0.286, 20.2], [7.48, 7.063, 18.614], [5.653, 9.398, 22.843], [9.157, 4.148, 22.845], [7.427, 5.813, 20.266], [2.198, 6.775, 19.942], [9.1, 4.433, 20.674], [2.238, 3.334, 18.764], [5.722, 9.586, 20.675], [2.151, 2.706, 24.374], [7.286, 1.894, 18.664], [3.904, 3.033, 22.556], [4.403, 1.821, 10.363], [0.366, 4.296, 18.67], [3.824, 5.733, 20.333], [5.667, 1.62, 20.505], [9.152, 0.267, 24.311], [3.904, 8.281, 22.558], [0.403, 0.3, 22.359], [5.41, 6.924, 19.993], [1.952, 8.626, 16.337], [7.402, 5.56, 22.363], [10.373, 3.527, 13.208], [9.137, 8.333, 18.9], [9.154, 2.709, 24.371], [5.652, 5.519, 24.315], [0.057, 6.925, 18.291], [7.404, 1.564, 23.94], [0.413, 5.792, 20.106], [7.403, 8.281, 22.556], [2.152, 0.265, 24.309], [3.902, 1.56, 23.942], [9.017, 3.154, 18.961], [2.178, 10.013, 20.679], [2.296, 2.971, 16.796], [4.199, 2.644, 15.312], [1.376, 0.114, 13.847], [5.236, 0.306, 12.505], [2.293, 2.866, 13.902], [5.652, 3.549, 16.934], [4.136, 9.621, 18.564], [2.776, 7.085, 17.659], [7.123, 4.909, 9.506], [1.641, 6.21, 15.608], [3.848, 5.989, 13.587], [9.216, 6.93, 20.461], [8.593, 0.396, 16.601], [2.009, 0.248, 17.122], [7.206, 10.294, 14.96], [8.894, 9.091, 13.816], [0.283, 3.418, 15.642], [5.146, 9.372, 14.487], [8.876, 1.978, 12.507], [0.283, 8.038, 14.502], [3.028, 8.047, 13.951], [1.154, 1.703, 19.13], [6.824, 5.615, 16.675], [7.396, 4.47, 18.744], [3.92, 4.603, 18.694]]}, "run_times": ["melt and quench of 2 cells with the learned potential PET-MAD, 64 runs (168 atoms): 3,001 to 10,819 s each on 4 vCPUs (AMD EPYC, Intel Xeon).", "r²SCAN relaxation, 126 runs (168 atoms): 140 to 1,086 s each on 16 vCPUs (AMD EPYC, Intel Xeon).", "HSE06 single point, 4 runs (168 atoms): 629 to 934 s each on 16 vCPUs (AMD EPYC, Intel Xeon)."]}